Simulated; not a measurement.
{"material": "amorphous SiO₂/largely crystalline HfO₂ with an oxide layer of 50% Ga and 50% Sc, at 3.6×10¹⁴ cations/cm²", "family": "thinner and thicker dipole layers between amorphous silica and largely crystalline hafnia", "design": {"dopant": "Sc", "codopant": "Ga", "share": 50, "cations": 4}, "added_cations_1e14_per_cm2": {"Ga": 1.81, "Sc": 1.81}, "method": "Learned potentials made this structure. NEP89 quenched the two films, and PET-MAD relaxed them, and then, with every mass set to 25 u, melted the middle of the stack at 5000 K, held it at 3200 K for 4.5 ps, cooled it to 1400 K in 9 ps and then to 100 K, and relaxed it. r²SCAN at 500 eV (PAW, Γ point, dipole correction) then relaxed it for up to 12 steps, towards 0.12 eV/Å. Atoms tagged 0 stayed where the potentials put them, and those tagged 2 moved as one body. The undoped stacks' and crystalline oxides' values were calculated beforehand in the DFT code, with the same PAW files. A threshold shift is the vacuum step of a blank, which is the same stack with a layer of HfO₂, less this stack's. The blank's layer has as many cations as this one. What HSE06 adds to the blank is taken from a blank with eight. No cell was tested for whether bonds still join the silica to the hafnia.", "check_against_measurements": "At this dose the method failed its check. With La, Al and Y, mean shifts from the blank were 0.165 V off, where predicting no shift gives 0.166, though the three came out in the measured order. From the stack with no layer, which wasn't the check's zero, they were 0.05 V off. The measured values were interpolated or scaled from other doses, and the other elements and quantities are unchecked at this one. No measured shift was compared for Ga. Measured with Sc alone, in other stacks: −0.05 V for a whole film of its oxide, with fixed charge taken out (Adachi et al., ECS Transactions 11(4), 157, 2007).", "limits": "There is no silicon channel, gate metal or fixed charge, and the layer was put at the interface by hand. The potentials have no explicit long-range electrostatics. PET-MAD's energies favour large dipoles more than r²SCAN's do, so it probably exaggerates differences between layers. The slab's free faces can set its gap. The melt's height is fixed by an assumed volume for each oxide, which the added thickness mostly repeats.", "note": "This is one small glass. Its step scatters from glass to glass by 0.6 to 1.2 V, depending on the layer, so only the mean of many is a prediction. A state's shares are as the DFT code divides it among the atoms, and another division would give other shares.", "zero_of_the_shifts": "The blank only adds HfO₂ to HfO₂, which should shift nothing, yet its vacuum step lies 0.21 ± 0.05 V from that of the stack with no layer, for an unknown cause. So the zero of these shifts is unsure by about that much, and those from the blank were mostly more negative than the measured ones. This layer's mean shift is negative from the blank and positive from the stack with no layer, so the calculation doesn't show which way it moves a threshold.", "threshold_shift_of_all_cells_V": {"mean": -0.055, "standard_error": 0.077, "cells": 127, "mean_from_the_stack_with_no_layer": 0.153}, "r2SCAN": {"vacuum_step_hafnia_less_silica_eV": -0.191, "slab_gap_eV": 4.104, "highest_filled_state_shares": {"Si": 0.0, "O": 0.96, "Hf": 0.04, "Sc": 0.0, "Ga": 0.0}, "lowest_empty_state_shares": {"Si": 0.03, "O": 0.49, "Hf": 0.36, "Sc": 0.01, "Ga": 0.11}, "threshold_shift_V": -0.74, "largest_force_left_eV_per_angstrom": 0.084, "dopants": {"Ga": {"effective_coordination_number": 4.51, "oxygen_bond_angstrom": 1.926, "share_of_its_oxygens_on_Si": 0.2, "share_of_its_oxygens_on_Hf": 0.8}, "Sc": {"effective_coordination_number": 4.89, "oxygen_bond_angstrom": 2.065, "share_of_its_oxygens_on_Si": 0.64, "share_of_its_oxygens_on_Hf": 0.45}}, "Si_O_Si_bridges": 43, "oxygens_on_one_Si": 9, "O_O_bonds": 0}, "structure_from_the_learned_potentials": {"cell_angstrom": [10.5, 10.5, 27.0], "elements": "Si O Si O O Si Si O Si O O O O Si O Si O O O O Si O Si O O Si Si Si O O O O Si O O Si O O O Si O O O Si O Si O O O O O O O Si Si O O O O O O O Si Si Si O Si O O Si O O O Hf O O O Hf Hf O Hf O O O O O O O O O O Hf O O O Hf O O O Hf O O O O O Hf O O O Hf O Hf O Hf Hf O Hf O O O O O Hf Hf O Hf Hf O O O Hf O Hf Hf O O Hf O O O Hf O Hf Hf O Sc O O O Ga O O Ga Sc", "tags": "0000110001101111111110100001111010101101010011010100110011100000000011001221112122121221222111111121221122212212212212111222111122122112212221111111111111", "positions_angstrom": [[4.75, 7.036, 8.354], [2.42, 5.132, 5.608], [0.911, 1.338, 5.873], [9.968, 1.146, 5.104], [9.44, 9.24, 13.612], [7.204, 5.54, 9.018], [4.015, 5.354, 5.986], [6.361, 6.863, 8.564], [9.177, 10.267, 5.537], [10.124, 7.432, 9.31], [4.358, 0.967, 14.55], [8.077, 5.046, 7.707], [6.194, 2.473, 13.356], [5.727, 0.895, 13.718], [6.067, 4.626, 9.646], [1.047, 6.295, 12.405], [2.888, 1.054, 11.472], [10.037, 6.241, 11.858], [4.653, 0.828, 9.392], [2.008, 8.752, 9.34], [2.468, 4.976, 8.681], [4.184, 5.686, 7.595], [2.796, 8.019, 10.593], [8.884, 2.545, 7.819], [4.571, 6.675, 5.198], [6.017, 2.934, 5.961], [1.333, 4.062, 6.202], [8.261, 1.298, 10.483], [9.597, 7.774, 18.263], [8.866, 8.502, 11.184], [3.051, 9.08, 11.75], [9.097, 10.41, 7.177], [2.089, 10.345, 12.289], [2.568, 8.235, 5.217], [5.395, 0.409, 12.137], [8.727, 3.839, 6.846], [1.356, 7.397, 13.583], [7.142, 1.008, 9.354], [7.56, 3.459, 5.756], [9.303, 7.056, 10.664], [10.188, 4.301, 6.208], [5.006, 2.727, 11.11], [1.618, 2.688, 5.367], [0.97, 7.788, 8.57], [1.767, 6.352, 8.401], [9.511, 9.69, 12.101], [4.386, 8.223, 7.294], [0.573, 10.068, 11.704], [6.209, 0.022, 7.213], [9.663, 1.046, 9.661], [0.701, 8.116, 7.035], [10.209, 9.089, 5.016], [3.071, 4.471, 9.996], [4.44, 1.171, 11.01], [6.171, 10.5, 5.583], [0.667, 1.459, 7.473], [8.169, 6.046, 10.193], [1.98, 0.026, 13.885], [4.104, 7.247, 9.836], [5.818, 1.536, 5.121], [7.659, 10.104, 5.007], [1.819, 3.884, 7.723], [4.148, 8.184, 5.671], [5.887, 1.155, 8.322], [1.2, 8.951, 5.731], [4.926, 4.071, 5.568], [9.696, 1.158, 8.063], [5.078, 9.391, 5.082], [1.842, 6.823, 11.061], [6.43, 3.127, 11.841], [1.77, 10.483, 5.743], [5.759, 2.565, 7.532], [1.623, 7.754, 18.326], [4.387, 2.484, 21.569], [0.387, 9.487, 19.98], [6.886, 4.188, 18.312], [4.39, 4.489, 17.794], [2.812, 3.987, 16.642], [7.053, 7.734, 20.466], [1.764, 5.024, 13.046], [4.389, 5.982, 21.568], [3.244, 0.734, 21.991], [9.363, 0.733, 18.117], [5.686, 7.732, 21.938], [7.096, 6.076, 16.466], [0.389, 5.986, 19.98], [5.637, 9.486, 19.982], [4.537, 7.665, 17.973], [0.434, 4.234, 21.935], [8.163, 2.484, 20.177], [8.165, 5.984, 20.175], [7.801, 0.627, 16.408], [4.275, 4.579, 14.92], [8.478, 0.409, 11.792], [1.614, 4.135, 18.263], [0.367, 6.144, 17.677], [6.178, 4.647, 12.327], [1.453, 9.467, 16.25], [8.493, 4.234, 21.988], [8.051, 4.028, 16.428], [5.634, 2.485, 19.982], [3.245, 7.735, 21.99], [6.794, 9.295, 16.686], [1.429, 0.764, 18.287], [0.384, 2.483, 19.978], [9.638, 2.483, 21.565], [3.242, 4.234, 21.993], [3.829, 2.17, 16.913], [5.684, 4.233, 21.938], [9.641, 9.483, 21.569], [6.988, 7.595, 18.478], [9.638, 5.983, 21.566], [0.437, 0.735, 21.937], [3.198, 6.167, 14.074], [1.802, 4.234, 20.464], [2.915, 9.485, 20.178], [2.801, 0.707, 15.757], [5.637, 5.983, 19.981], [6.975, 0.359, 14.558], [9.719, 4.454, 17.548], [9.164, 2.296, 16.252], [8.495, 0.736, 21.993], [4.389, 9.484, 21.567], [7.052, 0.734, 20.467], [3.889, 9.968, 17.04], [8.189, 7.8, 16.829], [5.728, 6.041, 17.928], [1.507, 2.418, 16.118], [2.912, 2.485, 20.18], [2.916, 5.983, 20.178], [0.139, 2.391, 17.73], [5.685, 0.736, 21.94], [1.801, 0.733, 20.463], [3.0, 8.112, 16.81], [4.23, 6.374, 12.482], [8.164, 9.484, 20.184], [1.804, 7.734, 20.464], [6.466, 0.768, 18.227], [8.495, 7.731, 21.992], [0.436, 7.735, 21.936], [7.051, 4.234, 20.464], [2.102, 5.952, 16.331], [0.106, 9.658, 17.921], [5.473, 2.605, 17.901], [3.78, 7.739, 15.088], [4.651, 5.154, 11.027], [9.954, 6.918, 15.952], [9.281, 9.534, 16.244], [6.627, 2.523, 16.304], [5.477, 9.47, 17.985], [7.677, 4.442, 14.586], [7.804, 2.739, 11.111], [5.953, 4.26, 14.202], [0.2, 8.521, 14.827]]}, "structure_after_r2SCAN": {"cell_angstrom": [10.5, 10.5, 27.0], "elements": "Si O Si O O Si Si O Si O O O O Si O Si O O O O Si O Si O O Si Si Si O O O O Si O O Si O O O Si O O O Si O Si O O O O O O O Si Si O O O O O O O Si Si Si O Si O O Si O O O Hf O O O Hf Hf O Hf O O O O O O O O O O Hf O O O Hf O O O Hf O O O O O Hf O O O Hf O Hf O Hf Hf O Hf O O O O O Hf Hf O Hf Hf O O O Hf O Hf Hf O O Hf O O O Hf O Hf Hf O Sc O O O Ga O O Ga Sc", "tags": "0000110001101111111110100001111010101101010011010100110011100000000011001221112122121221222111111121221122212212212212111222111122122112212221111111111111", "positions_angstrom": [[4.75, 7.036, 8.354], [2.42, 5.132, 5.608], [0.911, 1.338, 5.873], [9.968, 1.146, 5.104], [9.722, 9.354, 13.711], [7.228, 5.556, 9.026], [4.015, 5.354, 5.986], [6.361, 6.863, 8.564], [9.177, 10.267, 5.537], [10.136, 7.455, 9.342], [4.631, 0.901, 14.584], [8.077, 5.046, 7.707], [6.388, 2.504, 13.36], [5.97, 0.91, 13.707], [6.112, 4.612, 9.641], [1.185, 6.226, 12.38], [3.002, 1.084, 11.559], [10.186, 6.062, 11.796], [4.681, 0.867, 9.426], [2.038, 8.748, 9.301], [2.474, 4.977, 8.68], [4.184, 5.686, 7.595], [2.837, 8.024, 10.552], [8.884, 2.545, 7.819], [4.571, 6.675, 5.198], [6.017, 2.934, 5.961], [1.333, 4.062, 6.202], [8.295, 1.215, 10.478], [10.247, 7.802, 18.276], [9.024, 8.38, 11.39], [3.16, 9.099, 11.67], [9.097, 10.41, 7.177], [2.192, 10.323, 12.27], [2.568, 8.235, 5.217], [5.57, 0.457, 12.124], [8.727, 3.839, 6.846], [1.506, 7.362, 13.505], [7.164, 0.966, 9.341], [7.56, 3.459, 5.756], [9.392, 6.983, 10.719], [10.188, 4.301, 6.208], [5.087, 2.763, 11.162], [1.618, 2.688, 5.367], [0.97, 7.788, 8.57], [1.755, 6.341, 8.384], [9.653, 9.667, 12.164], [4.386, 8.223, 7.294], [0.679, 10.077, 11.649], [6.209, 0.022, 7.213], [9.69, 1.008, 9.648], [0.701, 8.116, 7.035], [10.209, 9.089, 5.016], [3.12, 4.476, 9.974], [4.538, 1.199, 11.055], [6.171, 10.5, 5.583], [0.667, 1.459, 7.473], [8.2, 6.063, 10.198], [2.08, -0.151, 13.87], [4.127, 7.246, 9.82], [5.818, 1.536, 5.121], [7.659, 10.104, 5.007], [1.819, 3.884, 7.723], [4.148, 8.184, 5.671], [5.887, 1.155, 8.322], [1.2, 8.951, 5.731], [4.926, 4.071, 5.568], [9.696, 1.158, 8.063], [5.078, 9.391, 5.082], [1.912, 6.818, 11.024], [6.556, 3.135, 11.83], [1.77, 10.483, 5.743], [5.759, 2.565, 7.532], [2.324, 7.696, 18.312], [5.109, 2.467, 21.549], [1.108, 9.471, 19.961], [7.617, 4.124, 18.272], [5.14, 4.485, 17.698], [3.478, 3.991, 16.664], [7.774, 7.717, 20.447], [1.966, 4.99, 13.02], [5.111, 5.966, 21.548], [3.965, 0.718, 21.971], [10.103, 0.796, 18.237], [6.408, 7.716, 21.919], [7.897, 6.048, 16.5], [1.11, 5.969, 19.961], [6.359, 9.47, 19.963], [5.256, 7.529, 17.698], [1.156, 4.217, 21.916], [8.884, 2.467, 20.158], [8.887, 5.968, 20.156], [8.297, 0.606, 16.218], [4.666, 4.646, 14.871], [8.549, 0.309, 11.77], [2.296, 4.159, 18.28], [1.005, 6.158, 17.645], [6.385, 4.669, 12.289], [2.067, 9.49, 16.329], [9.215, 4.218, 21.969], [8.679, 3.983, 16.335], [6.356, 2.469, 19.962], [3.967, 7.718, 21.97], [7.415, 9.248, 16.519], [2.179, 0.783, 18.188], [1.105, 2.466, 19.958], [10.36, 2.466, 21.546], [3.964, 4.218, 21.974], [4.449, 2.146, 17.037], [6.406, 4.216, 21.918], [10.363, 9.466, 21.549], [7.628, 7.693, 18.437], [10.36, 5.966, 21.546], [1.158, 0.718, 21.918], [3.36, 6.163, 14.075], [2.524, 4.218, 20.445], [3.637, 9.468, 20.159], [3.317, 0.72, 16.073], [6.359, 5.967, 19.961], [7.279, 0.398, 14.477], [10.384, 4.427, 17.457], [9.751, 2.226, 16.223], [9.217, 0.719, 21.973], [5.111, 9.468, 21.548], [7.774, 0.718, 20.448], [4.554, 9.899, 17.126], [8.904, 7.828, 16.78], [6.496, 5.995, 17.921], [2.124, 2.471, 16.132], [3.634, 2.468, 20.16], [3.638, 5.966, 20.159], [0.754, 2.426, 17.734], [6.407, 0.719, 21.92], [2.523, 0.717, 20.444], [3.609, 8.081, 16.763], [4.368, 6.355, 12.454], [8.886, 9.468, 20.165], [2.525, 7.718, 20.445], [7.148, 0.716, 18.132], [9.216, 7.715, 21.973], [1.158, 7.719, 21.917], [7.773, 4.218, 20.445], [2.684, 5.905, 16.286], [0.726, 9.7, 17.952], [6.164, 2.575, 17.902], [3.907, 7.867, 14.877], [4.708, 5.098, 11.054], [10.651, 7.004, 15.968], [9.915, 9.637, 16.269], [7.217, 2.507, 16.241], [6.203, 9.354, 17.942], [8.076, 4.423, 14.532], [7.893, 2.68, 11.078], [6.342, 4.341, 14.17], [0.813, 8.841, 14.722]]}, "run_times": ["melt and quench of 2 cells with the learned potential PET-MAD, 64 runs (154 atoms): 1,962 to 5,348 s each on 4 vCPUs (AMD EPYC, Intel Xeon).", "r²SCAN relaxation, 128 runs (154 atoms): 89 to 797 s each on 16 vCPUs (AMD EPYC, Intel Xeon).", "HSE06 single point, 4 runs (154 atoms): 390 to 873 s each on 16 vCPUs (AMD EPYC, Intel Xeon)."]}